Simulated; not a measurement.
{"material": "amorphous SiO₂/largely crystalline HfO₂ with an oxide layer of 75% Gd and 25% Ra", "family": "dipole layers between amorphous silica and largely crystalline hafnia", "design": {"dopant": "Gd", "codopant": "Ra", "share": 25}, "added_cations_1e14_per_cm2": {"Gd": 5.44, "Ra": 1.81}, "method": "Learned potentials made this structure. NEP89 quenched the two films, and PET-MAD relaxed them, and then, with every mass set to 25 u, melted the middle of the stack at 5000 K, held it at 3200 K for 4.5 ps, cooled it to 1400 K in 9 ps and then to 100 K, and relaxed it. r²SCAN in VASP at 420 eV (PAW, Γ point, dipole correction) then relaxed it for up to 12 steps, towards 0.12 eV/Å. Atoms tagged 0 stayed where the potentials put them, and those tagged 2 moved as one body. A threshold shift is the vacuum step of a blank, which is the same stack with a layer of HfO₂, less this stack's. The learned potential is poor for open 4f shells, so it melted Y in place of Gd, and only the DFT relaxation tells the two apart. There Gd is trivalent, with its 4f electrons held in the core, so their levels are left out of the gap. Our DFT code has no PAW file of Eu, Gd or Yb with 4f in the core, so VASP calculated these cells. The undoped ones are our DFT code's.", "check_against_measurements": "This method missed its check: for six elements, differences between mean shifts were 0.32 V off, where 0.25 was allowed and predicting no change gives 0.44. That supports a large change's direction, and not its size. The other quantities are unchecked. Measured with Gd alone, in other stacks: about −0.35 V from a cap of unknown dose, though +0.11 V without the gate's silicon overlayer (Caraveo-Frescas et al., Applied Physics Letters, 2012). No measured shift was compared for Ra.", "limits": "There is no silicon channel, gate metal or fixed charge, and the layer was put at the interface by hand. The potentials have no explicit long-range electrostatics. PET-MAD's energies favour large dipoles more than r²SCAN's do, so it probably exaggerates differences between layers. The slab's free faces can set its gap. The melt's height is fixed by an assumed volume for each oxide, which the added thickness mostly repeats.", "note": "This is one small glass. Its step scatters from glass to glass by 0.6 to 1.2 V, depending on the layer, so only the mean of many is a prediction. A state's shares are of its weight inside VASP's PAW spheres, and another division would give other shares.", "zero_of_the_shifts": "The blank only adds HfO₂ to HfO₂, which should shift nothing, yet its vacuum step lies 0.26 ± 0.05 V from that of the stack with no layer, for an unknown cause. So the zero of these shifts is unsure by about that much, and those from the blank were mostly more negative than the measured ones.", "threshold_shift_of_all_cells_V": {"mean": -0.665, "standard_error": 0.073, "cells": 128, "mean_from_the_stack_with_no_layer": -0.4}, "r2SCAN": {"vacuum_step_hafnia_less_silica_eV": -2.055, "slab_gap_eV": 3.932, "highest_filled_state_shares": {"Si": 0.0, "O": 0.91, "Hf": 0.04, "Gd": 0.02, "Ra": 0.04}, "lowest_empty_state_shares": {"Si": 0.0, "O": 0.14, "Hf": 0.86, "Gd": 0.0, "Ra": 0.0}, "threshold_shift_V": 0.576, "largest_force_left_eV_per_angstrom": 0.652, "dopants": {"Gd": {"effective_coordination_number": 5.01, "oxygen_bond_angstrom": 2.267, "share_of_its_oxygens_on_Si": 0.55, "share_of_its_oxygens_on_Hf": 0.41}, "Ra": {"effective_coordination_number": 7.34, "oxygen_bond_angstrom": 2.899, "share_of_its_oxygens_on_Si": 0.69, "share_of_its_oxygens_on_Hf": 0.56}}, "Si_O_Si_bridges": 40, "oxygens_on_one_Si": 16, "O_O_bonds": 0}, "structure_from_the_learned_potentials": {"cell_angstrom": [10.5, 10.5, 30.0], "elements": "Si O Si O O O O O O Si O O Si O O O Si O O O Si O O O Si O O O O O Si O Si Si Si Si Si Si O O O O O Si Si O O O Si O O Si O Si Si O O Si O Si O O O O Si O O O O O Si O O Hf O O O O O O O O Hf Hf O Hf O O Hf O O O O O O O O O Hf Hf Hf Hf Hf Hf Hf O Hf O O O O O Hf Hf Hf Hf O O O Hf O O O Hf O O O Hf O O O O O Hf Hf O O O O Hf O Hf O O Gd O O Gd O O O Gd O Gd O Gd Ra O Ra O Gd O O", "tags": "0010100110000100011111110000010100001110001101101101011001100100011011102112212211121121212121122212121112211112112122112222112222121221121212211111111111111111111", "positions_angstrom": [[4.132, 8.754, 6.193], [2.688, 8.373, 5.491], [6.95, 0.185, 12.868], [7.721, 10.191, 6.554], [6.938, 9.465, 11.809], [3.812, 10.216, 6.801], [1.936, 1.716, 6.312], [3.986, 2.907, 10.455], [3.621, 9.647, 13.27], [5.612, 3.394, 6.905], [0.353, 2.418, 8.401], [10.269, 0.332, 6.908], [8.254, 7.881, 8.729], [9.289, 2.774, 10.592], [8.756, 3.938, 8.164], [3.432, 5.638, 8.611], [9.342, 2.672, 8.995], [0.194, 4.009, 17.007], [3.252, 1.774, 13.184], [5.502, 4.79, 13.56], [2.489, 6.846, 11.588], [5.631, 4.885, 10.782], [6.658, 2.512, 10.703], [1.586, 6.12, 10.373], [0.407, 1.832, 6.863], [3.043, 1.366, 8.581], [9.001, 9.326, 8.711], [4.945, 4.82, 6.482], [0.233, 7.231, 5.813], [1.579, 1.884, 10.987], [9.237, 6.753, 6.251], [3.256, 7.779, 10.412], [8.638, 3.799, 6.537], [2.546, 6.866, 9.236], [3.883, 5.871, 7.056], [1.753, 7.31, 6.339], [2.777, 9.858, 14.681], [1.181, 7.822, 16.143], [3.67, 0.361, 10.911], [9.83, 2.774, 6.036], [2.514, 5.866, 6.161], [5.71, 3.415, 8.509], [8.094, 3.889, 12.577], [0.566, 2.825, 15.981], [7.04, 8.724, 6.335], [1.247, 6.377, 16.831], [6.995, 10.323, 14.456], [8.46, 1.379, 8.517], [5.463, 3.426, 10.092], [8.143, 1.272, 12.507], [4.424, 7.41, 7.081], [7.385, 7.905, 11.739], [5.634, 8.903, 5.531], [5.275, 5.607, 12.176], [7.997, 2.662, 11.584], [9.16, 6.843, 7.874], [8.917, 5.226, 5.824], [2.95, 1.653, 10.184], [7.877, 7.465, 10.241], [3.354, 1.25, 7.012], [6.888, 8.104, 7.857], [8.552, 7.748, 12.8], [7.098, 3.296, 6.24], [4.581, 2.198, 6.501], [8.854, 0.055, 7.667], [10.294, 7.733, 15.3], [7.231, 4.812, 16.55], [1.863, 7.658, 7.958], [6.102, 7.009, 12.235], [3.665, 5.927, 12.28], [4.022, 0.524, 12.466], [8.114, 7.74, 5.588], [9.247, 1.596, 24.454], [6.862, 1.333, 18.953], [8.069, 5.176, 20.928], [6.438, 1.594, 24.505], [9.248, 5.098, 24.452], [5.24, 1.936, 17.76], [1.508, 3.345, 22.693], [4.004, 8.594, 24.456], [5.944, 7.283, 19.638], [8.585, 7.199, 18.41], [1.908, 8.578, 19.086], [0.042, 10.343, 24.081], [4.956, 4.682, 19.292], [3.899, 3.296, 20.359], [3.998, 1.601, 24.45], [4.329, 4.698, 16.361], [7.876, 1.595, 22.982], [5.285, 1.832, 20.386], [4.039, 6.844, 22.496], [8.389, 10.277, 18.755], [9.254, 8.596, 24.455], [3.878, 0.056, 15.657], [2.516, 8.309, 15.29], [3.995, 5.098, 24.456], [6.437, 5.094, 24.506], [4.033, 3.352, 22.496], [5.72, 3.926, 17.523], [5.292, 6.845, 24.081], [5.818, 0.635, 16.042], [2.627, 5.096, 22.98], [8.94, 3.452, 20.246], [9.289, 6.722, 20.278], [7.084, 8.581, 18.709], [6.758, 3.345, 22.692], [0.045, 6.845, 24.077], [10.339, 1.95, 19.831], [0.728, 10.072, 19.833], [8.028, 1.527, 20.828], [3.258, 8.578, 20.772], [9.284, 3.344, 22.498], [4.255, 6.646, 20.289], [1.55, 1.382, 18.896], [7.875, 5.095, 22.981], [4.206, 0.039, 20.416], [9.287, 10.344, 22.497], [1.189, 5.096, 24.503], [8.401, 8.602, 20.761], [9.412, 10.492, 20.428], [1.188, 1.594, 24.509], [6.444, 8.596, 24.507], [6.762, 10.344, 22.689], [5.288, 3.345, 24.079], [7.484, 1.226, 16.973], [0.675, 7.212, 19.856], [6.763, 6.846, 22.695], [5.295, 10.343, 24.08], [1.512, 10.346, 22.693], [4.038, 10.342, 22.498], [6.322, 9.066, 16.935], [9.288, 6.846, 22.495], [2.522, 3.159, 18.859], [2.631, 8.596, 22.981], [2.624, 1.596, 22.982], [2.738, 1.542, 20.85], [3.157, 6.97, 18.676], [1.514, 6.847, 22.687], [10.068, 4.915, 19.396], [0.038, 3.344, 24.082], [5.923, 10.036, 19.583], [7.88, 8.595, 22.982], [1.195, 8.594, 24.504], [1.021, 8.948, 17.301], [1.064, 1.842, 13.112], [2.88, 5.093, 20.833], [9.841, 2.321, 14.973], [1.635, 5.182, 18.617], [5.81, 2.482, 15.202], [1.522, 7.298, 12.744], [3.034, 10.397, 18.784], [9.344, 5.732, 16.79], [1.357, 0.062, 14.368], [7.815, 3.563, 14.669], [7.485, 3.271, 18.904], [4.001, 3.443, 14.538], [5.129, 7.142, 15.431], [5.557, 0.954, 12.675], [9.405, 10.274, 15.968], [9.235, 5.197, 14.759], [10.116, 6.577, 13.416], [1.742, 3.178, 14.882], [0.943, 1.556, 16.992]]}, "structure_after_r2SCAN": {"cell_angstrom": [10.5, 10.5, 30.0], "elements": "Si O Si O O O O O O Si O O Si O O O Si O O O Si O O O Si O O O O O Si O Si Si Si Si Si Si O O O O O Si Si O O O Si O O Si O Si Si O O Si O Si O O O O Si O O O O O Si O O Hf O O O O O O O O Hf Hf O Hf O O Hf O O O O O O O O O Hf Hf Hf Hf Hf Hf Hf O Hf O O O O O Hf Hf Hf Hf O O O Hf O O O Hf O O O Hf O O O O O Hf Hf O O O O Hf O Hf O O Gd O O Gd O O O Gd O Gd O Gd Ra O Ra O Gd O O", "tags": "0010100110000100011111110000010100001110001101101101011001100100011011102112212211121121212121122212121112211112112122112222112222121221121212211111111111111111111", "positions_angstrom": [[4.132, 8.754, 6.193], [2.688, 8.373, 5.491], [7.462, 0.129, 12.834], [7.721, 10.191, 6.554], [7.722, 9.377, 11.859], [3.812, 10.216, 6.801], [1.936, 1.716, 6.312], [4.087, 2.898, 10.475], [4.035, 9.415, 13.016], [5.612, 3.394, 6.905], [0.353, 2.418, 8.401], [10.269, 0.332, 6.908], [8.254, 7.881, 8.729], [9.355, 2.914, 10.567], [8.756, 3.938, 8.164], [3.432, 5.638, 8.611], [9.342, 2.672, 8.995], [0.835, 3.606, 17.12], [3.754, 1.56, 13.123], [5.507, 4.981, 13.403], [2.461, 7.068, 11.557], [5.546, 5.053, 10.67], [6.752, 2.773, 10.846], [1.6, 6.172, 10.406], [0.407, 1.832, 6.863], [3.043, 1.366, 8.581], [9.001, 9.326, 8.711], [4.945, 4.82, 6.482], [0.233, 7.231, 5.813], [1.806, 1.652, 11.06], [9.237, 6.753, 6.251], [3.217, 7.906, 10.318], [8.638, 3.799, 6.537], [2.546, 6.866, 9.236], [3.883, 5.871, 7.056], [1.753, 7.31, 6.339], [3.409, 9.464, 14.549], [1.826, 7.417, 15.934], [4.063, 0.322, 10.755], [9.83, 2.774, 6.036], [2.514, 5.866, 6.161], [5.71, 3.415, 8.509], [8.342, 3.97, 12.745], [1.236, 2.488, 16.035], [7.04, 8.724, 6.335], [1.957, 5.966, 16.603], [7.609, 10.326, 14.414], [8.46, 1.379, 8.517], [5.514, 3.535, 10.101], [8.433, 1.42, 12.506], [4.424, 7.41, 7.081], [7.587, 7.757, 11.776], [5.634, 8.903, 5.531], [5.21, 5.82, 12.055], [8.152, 2.841, 11.651], [9.16, 6.843, 7.874], [8.917, 5.226, 5.824], [3.144, 1.575, 10.183], [8.039, 7.377, 10.252], [3.354, 1.25, 7.012], [6.888, 8.104, 7.857], [8.452, 7.156, 12.997], [7.098, 3.296, 6.24], [4.581, 2.198, 6.501], [8.854, 0.055, 7.667], [10.849, 7.32, 15.235], [7.858, 4.575, 16.406], [1.863, 7.658, 7.958], [6.042, 7.235, 12.04], [3.625, 6.156, 12.231], [4.453, 0.332, 12.31], [8.114, 7.74, 5.588], [10.129, 1.443, 24.335], [7.672, 1.194, 18.847], [8.925, 5.014, 20.83], [7.32, 1.441, 24.385], [10.13, 4.945, 24.333], [5.929, 1.618, 17.748], [2.39, 3.192, 22.574], [4.885, 8.442, 24.336], [6.742, 7.108, 19.574], [9.359, 7.033, 18.339], [2.704, 8.409, 18.907], [0.924, 10.19, 23.962], [5.755, 4.456, 19.112], [4.763, 3.124, 20.238], [4.88, 1.448, 24.331], [4.886, 4.481, 16.352], [8.757, 1.442, 22.862], [6.121, 1.662, 20.312], [4.921, 6.691, 22.376], [9.167, 10.156, 18.658], [10.136, 8.444, 24.336], [4.656, -0.482, 15.47], [3.134, 7.876, 15.022], [4.877, 4.945, 24.337], [7.319, 4.941, 24.386], [4.915, 3.199, 22.376], [6.35, 3.626, 17.278], [6.174, 6.692, 23.962], [6.451, 0.401, 16.049], [3.509, 4.943, 22.86], [9.774, 3.294, 20.127], [10.138, 6.563, 20.164], [7.887, 8.429, 18.692], [7.64, 3.192, 22.572], [0.927, 6.692, 23.958], [11.178, 1.775, 19.803], [1.5, 9.879, 19.653], [8.861, 1.379, 20.737], [4.07, 8.407, 20.653], [10.166, 3.191, 22.378], [5.028, 6.502, 20.158], [2.368, 1.191, 18.859], [8.757, 4.942, 22.862], [5.03, -0.13, 20.304], [10.169, 10.191, 22.378], [2.07, 4.943, 24.383], [9.222, 8.455, 20.662], [10.222, 10.357, 20.31], [2.07, 1.441, 24.389], [7.326, 8.444, 24.388], [7.643, 10.191, 22.57], [6.169, 3.192, 23.96], [8.175, 1.185, 16.814], [1.503, 7.063, 19.743], [7.645, 6.694, 22.575], [6.177, 10.19, 23.96], [2.393, 10.193, 22.574], [4.92, 10.189, 22.379], [7.148, 8.986, 16.92], [10.17, 6.694, 22.376], [3.376, 2.938, 18.762], [3.512, 8.443, 22.862], [3.506, 1.443, 22.863], [3.586, 1.368, 20.756], [3.964, 6.819, 18.526], [2.396, 6.694, 22.568], [10.905, 4.778, 19.326], [0.92, 3.191, 23.962], [6.76, 9.872, 19.557], [8.762, 8.442, 22.863], [2.076, 8.441, 24.385], [1.804, 8.537, 17.127], [1.562, 1.505, 13.22], [3.751, 4.923, 20.734], [10.535, 1.924, 15.025], [2.499, 4.97, 18.455], [6.313, 2.354, 15.258], [1.426, 7.592, 12.62], [3.835, 10.203, 18.686], [10.067, 5.397, 16.768], [1.996, -0.256, 14.472], [8.57, 3.052, 14.772], [8.345, 3.084, 18.795], [4.515, 3.322, 14.442], [5.844, 6.913, 15.37], [6.001, 0.666, 12.519], [10.066, 9.903, 16.007], [10.036, 4.692, 14.762], [10.318, 6.167, 13.252], [2.353, 2.914, 14.928], [1.703, 1.223, 16.997]]}, "run_times": ["melt and quench of 2 cells with the learned potential PET-MAD, 64 runs (163 atoms): 2,218 to 5,334 s each on 4 vCPUs (AMD EPYC, Intel Xeon).", "r²SCAN relaxation in VASP, 128 runs (163 atoms): 1,166 to 4,806 s each on 16 vCPUs (AMD EPYC, Intel Xeon).", "HSE06 single point in VASP, 4 runs (163 atoms): 1,309 to 2,585 s each on 16 vCPUs (AMD EPYC, Intel Xeon)."]}